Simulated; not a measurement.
{"formula": "Mg2CdZnS4", "space_group": "I-42m", "property": "point defect", "of": {"defect": "S vacancy"}, "method": {"name": "HSE06 supercell at one k-point, with the atoms held where r²SCAN left them after a search in PBEsol, and corrected for its size", "program": "VASP 6.6.1, with our DFT code for the band gap and the permittivities, and pydefect 0.10.1 for the correction", "known_error": "Seven anion vacancies' levels were 0.5 eV from measured ones on average."}, "notes": ["Charges from +2 to −2 were calculated, in a supercell of 48 atoms whose images lie 10.6 Å apart. There, at one mean-value k-point, away from Γ, VASP relaxed 13 defect structures with PBEsol, and then, with r²SCAN, the best at each charge that the defect held. A relaxation stops, often at its first step in the second functional, once it is predicted to gain under 4 meV more in the first or 8 meV in the second, and that gain is counted. One that runs out of steps may have up to 50 meV left. The size correction (after Kumagai and Oba) uses a static permittivity of 7.4 to 7.5 by axis.", "The remaining notes are on the crystal's structure and ground state.", "The gap in r²SCAN is typically 20 to 30% too narrow, by our tests."], "caution": "Some of these results are doubtful; see the notes after them.", "values": {"host_band_gap_eV": 3.46, "stable_charges": [2, 0], "transition_levels": [{"charges": "+2/0", "above_valence_band_eV": 1.84, "below_conduction_band_eV": 1.61}]}, "structure": {"cell": {"a": 5.669, "c": 11.184}, "sites": [["Mg", "4d", 0, 0.5, 0.25], ["Cd", "2a", 0, 0, 0], ["Zn", "2b", 0, 0, 0.5], ["S", "8i", 0.2348, 0.2348, 0.3748]], "relaxed_in": "r²SCAN", "starting_structure": "a calculated one from the Alexandria database"}, "ground_state": {"method": "r²SCAN", "program": "our DFT code", "energy_above_hull_meV_per_atom": 22, "magnetic_order": "none"}, "notes_on_the_results": {"notes": ["VASP then ran HSE06 on five of the defect's structures and on the perfect cell, with the atoms held. Those are the states that were stable in r²SCAN or might become so, and the hybrid hasn't tested any other charge. The valence-band top is the perfect cell's highest level, moved by r²SCAN's step from its k-point to the true top, and the gap of 3.5 eV is HSE06's by our DFT code.", "As the Fermi level rises through the gap, the defect's charge goes from +2 to 0. (+2/0) lies 1.84 eV above the valence-band top and 1.61 eV below the conduction-band bottom. It takes more than one electron at once (negative U), and there the charge +1 lies 0.21 eV higher. No negative state was found to be stable in the gap (though the crossing (0/−1) lies only 0.21 eV inside the conduction band).", "Counting from the valence-band top, the study from r²SCAN's energies, in the same gap, has (+2/0) at 1.77 eV.", "At a charge of +2, its nearest Zn (at first 2.35 Å away) moves about 0.6 Å outwards, its 2 nearest Mg (at first 2.45 Å away) move about 0.6 Å outwards, and its nearest Cd (at first 2.55 Å away) moves about 0.65 Å outwards. At a charge of 0, its nearest Zn (at first 2.35 Å away) moves about 0.2 Å outwards, its 2 nearest Mg (at first 2.45 Å away) move about 0.15 Å inwards, and its nearest Cd (at first 2.55 Å away) moves about 0.8 Å inwards.", "HSE06 often makes so wide a gap too narrow, by a few tenths of an eV or, in the widest, by over 2 eV, so levels may lie further from one edge or both than is given, and one just inside the true gap may be missed."]}, "run_times": {"this_property": ["Our DFT code, r²SCAN single point (8 atoms, 75 k-points): 8 s on 4 vCPUs (AMD EPYC).", "Our DFT code, HSE06 single point (8 atoms, 75 k-points): 28 s on 16 vCPUs (AMD EPYC).", "Our DFT code, r²SCAN single point with band energies (8 atoms, 5×5×5 k-mesh, bands at 4 k-points): 10 s on 4 vCPUs (AMD EPYC).", "Our DFT code, r²SCAN DFPT Γ-point phonons, permittivity and Born charges with their ground state (8 atoms, 75 k-points, further k-points of its own for the field's response): 15 s on 16 vCPUs (AMD EPYC).", "pydefect, finite-size charge corrections, 18 runs: 2 to 4 s each on 4 vCPUs (Intel Xeon), summing to 43 s.", "Its runs, timed or not, include those on the perfect crystal, and the semilocal search for the defect's structures."]}}